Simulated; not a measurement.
{"formula": "BaBiPuO6", "space_group": "P-31c", "property": "magnetic ground state among collinear orders", "method": {"name": "r²SCAN", "program": "dft", "known_error": "On compounds of Ce, Yb and the actinides in our tests, it told rightly whether a magnet has a net moment or is an antiferromagnet in 29 of 41, and gave moments to 30 of 43 that have no magnetic order."}, "notes": ["The moments are spins alone, and a site's is that within a sphere whose radius is about 0.4 of its atom's shortest bond.", "The values with spin–orbit coupling rest on a further run, with no atom moved and the spins started along c. All the others leave it out. A small change in an actinide's spin doesn't show that the coupling matters little.", "A partly filled 5f shell has several states in r²SCAN, and a calculation can end in one that is up to 0.1 eV per atom above the lowest, with another gap and another ranking of the magnetic orders.", "The moments on plutonium are the spins alone, without the orbital moment, which opposes the spin and is usually as large or larger. The real moments on plutonium, and their order, may be quite different, or they may vanish.", "r²SCAN puts the filled 5f levels of plutonium too high and the empty ones too low, so the real gap may be much wider than r²SCAN's, as it was by 1.5 to 2 eV in our tests of three dioxides.", "With spin–orbit coupling a gap in r²SCAN is usually too narrow, so it needn't be nearer the real one than the gap without."], "caution": "Some of these results are doubtful; see the notes after them.", "values": {"magnetic_order": "antiferromagnetic", "kind_of_order_is_decided_in_this_method": false, "net_moment_μB_per_formula_unit": 0.0, "site_moments_μB": {"Pu": [1.2, -1.2], "O": [0.06, -0.06]}, "with_spin_orbit": {"sizes_of_spin_moments_μB": {"Pu": 1.09}}, "without_it_on_the_same_k_points": {"sizes_of_spin_moments_μB": {"Pu": 1.2}}, "list_of_orders": [{"order": "the ground state's order (spins opposed in 2/3 of the Pu–Pu pairs at 5.90 Å and 1/3 at 6.40 Å)", "energy_meV_per_magnetic_atom": -0.5}, {"order": "spins opposed in 2/3 of the Pu–Pu pairs at 5.90 Å and half at 6.40 Å", "energy_meV_per_magnetic_atom": -0.4}, {"order": "spins opposed in 2/3 of the Pu–Pu pairs at 5.90 Å and 2/3 at 6.40 Å", "energy_meV_per_magnetic_atom": -0.3}, {"order": "spins opposed in none of the Pu–Pu pairs at 5.90 Å and all at 6.40 Å", "energy_meV_per_magnetic_atom": 0.0}, {"order": "parallel spins", "energy_meV_per_magnetic_atom": 0}]}, "structure": {"cell": {"a": 5.898, "c": 10.843}, "sites": [["Ba", "2b", 0, 0, 0], ["Bi", "2c", "1/3", "2/3", 0.25], ["Pu", "2d", "2/3", "1/3", 0.25], ["O", "12i", 0.0413, 0.3916, 0.6473]], "relaxed_in": "r²SCAN", "starting_structure": "a calculated one from the Alexandria database"}, "ground_state": {"method": "r²SCAN", "program": "dft", "energy_above_hull_meV_per_atom": 86}, "notes_on_the_results": {"notes": ["By their coarse meshes of k-points, the list's energies can be several meV off.", "The lowest orders that were compared lie within 1 meV per magnetic atom of each other, so in this method the crystal would order only below about 10 K, if at all, unless other pairs of spins couple more strongly.", "The magnetic order is undecided, since the lowest states are too close to rank with confidence. One of them has a net moment of 1.0 μB per formula unit, and the values are for another. Spins are opposed in 2/3 of the Pu–Pu pairs at 5.90 Å and in 1/3 at 6.40 Å. The spins form (100) layers 1.7 to 3.4 Å apart, two up and two down.", "This is the lowest state found from seven collinear starts. The list's distances and energies, per Pu, are from rougher runs with fewer k-points, on the structure relaxed from parallel spins. With the full k-points, and relaxed only where that promised a gain, this state lies 0.5 meV per Pu below parallel spins. Relaxing this order promised next to no gain, so its structure is the one to which the parallel start relaxed. The list leaves out further states, from 0.0 up.", "The ground state's band edges weren't searched for again with spin–orbit coupling, so its gap with that may be too wide."]}}